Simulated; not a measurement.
{"formula": "Cd2ZnSe3", "space_group": "Imm2", "property": "point defect", "of": {"defect": "interstitial H"}, "method": {"name": "DD-RSH-CAM supercell at one k-point, with the atoms held where r²SCAN+rVV10 left them after a search in PBEsol, and corrected for its size", "program": "VASP 6.6.1, with our DFT code for the band gap and the permittivities, and pydefect 0.10.1 for the correction", "known_error": "Hydrogen's levels were 0.13 eV from measured ones on average in eight semiconductors."}, "notes": ["Charges from +1 to −1 were calculated, in a supercell of 48 atoms whose images lie 10.3 Å apart. There, at one mean-value k-point, away from Γ, VASP relaxed twelve defect structures with PBEsol, and then, with r²SCAN+rVV10, the best at each charge that the defect held. A relaxation stops, often at its first step in the second functional, once it is predicted to gain under 4 meV more in the first or 8 meV in the second, and that gain is counted. One that runs out of steps may have up to 50 meV left. The size correction (after Kumagai and Oba) uses a static permittivity of 9.7 to 9.9 by axis.", "Only its likeliest places were calculated, so a lower one may have been missed. Only the nearest neighbours are listed, so longer bonds may be left out.", "The remaining notes are on the crystal's structure and ground state.", "The gap in r²SCAN+rVV10 is typically 20 to 30% too narrow, by our tests."], "values": {"host_band_gap_eV": 2.23, "stable_charges": [1, -1], "transition_levels": [{"charges": "+1/-1", "above_valence_band_eV": 2.01, "below_conduction_band_eV": 0.22}]}, "structure": {"cell": {"a": 4.179, "b": 12.61, "c": 5.976}, "sites": [["Cd", "4d", 0, 0.3367, 0], ["Zn", "2a", 0, 0, 0.0014], ["Se", "2b", 0, 0.5, 0.7237], ["Se", "4d", 0, 0.1586, 0.7676]], "relaxed_in": "r²SCAN+rVV10", "starting_structure": "a calculated one from the Alexandria database"}, "ground_state": {"method": "r²SCAN+rVV10", "program": "our DFT code", "energy_above_hull_meV_per_atom": 8, "magnetic_order": "none"}, "notes_on_the_results": {"notes": ["VASP then ran DD-RSH-CAM on three of the defect's structures and on the perfect cell, with the atoms held. Those are the states that were stable in r²SCAN or might become so, and the hybrid hasn't tested any other charge. The valence-band top is the perfect cell's highest level, moved by r²SCAN's step from its k-point to the true top, and the gap of 2.2 eV is DD-RSH-CAM's by our DFT code. DD-RSH-CAM's share of exact exchange falls from 100% at short range to 15% at long range, which is the inverse of the crystal's electronic permittivity, and is half way between at 0.4 Å.", "As the Fermi level rises through the gap, the defect's charge goes from +1 to −1. (+1/−1) lies 2.01 eV above the valence-band top and 0.22 eV below the conduction-band bottom. It takes more than one electron at once (negative U), and there the charge 0 lies 0.20 eV higher by a hydrogen-like estimate.", "Counting from the valence-band top, the study from r²SCAN+rVV10's energies, in HSE06's gap of 1.7 eV, has (+1/−1) at 1.48 eV. That puts (+1/−1) 0.22 eV below HSE06's conduction-band bottom.", "At a charge of +1, it has 1 Se at 1.49 Å, and one Zn atom has moved 0.8 Å away from it. At a charge of −1, it has 1 Zn at 1.71 Å and 2 Cd at 2.26 to 2.30 Å, and one Zn atom has moved 0.8 Å towards it."]}, "run_times": {"this_property": ["Our DFT code, r²SCAN DFPT permittivity and Born charges with their ground state (6 atoms, 144 k-points, 576-point k-mesh for the density and further k-points of its own for the field's response): 4.2 min on 4 vCPUs (Intel Xeon 6975P-C).", "Our DFT code, RPA@r²SCAN dielectric matrix at one q-point with its ground state (6 atoms, 9 k-points, 657 empty bands, 150 eV screening cutoff): 24 s on 16 vCPUs (AMD EPYC).", "Our DFT code, DD-RSH-CAM single point (6 atoms, 135 k-points): 81 s on 16 vCPUs (AMD EPYC).", "Our DFT code, r²SCAN single point, 2 runs (6 atoms): 7 s (64 k-points) and 7 s (243 k-points) on 4 vCPUs.", "Our DFT code, r²SCAN single point with band energies (6 atoms, 64 k-points, bands at 78 k-points): 6 s on 16 vCPUs (AMD EPYC).", "Our DFT code, r²SCAN single point with band energies, 2 runs (6 atoms, bands at 4 k-points): 8 s (64 k-points) and 11 s (135 k-points) on 4 vCPUs.", "Our DFT code, HSE06 single point (6 atoms, 135 k-points): 52 s on 16 vCPUs (AMD EPYC).", "Our DFT code, r²SCAN DFPT Γ-point phonons, permittivity and Born charges with their ground state (6 atoms, 144 k-points, 576-point k-mesh for the density and further k-points of its own for the field's response): 87 s on 16 vCPUs (AMD EPYC).", "pydefect, finite-size charge corrections, 18 runs: 2 to 3 s each on 4 vCPUs, summing to 50 s.", "Its runs, timed or not, include those on the perfect crystal, and the semilocal search for the defect's structures."]}}